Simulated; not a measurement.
{"formula": "Sc2ZrCo2", "space_group": "C2/c", "property": "altermagnetism and spin splitting", "method": {"name": "r²SCAN", "program": "The DFT code and BoltzTraP2 26.3.1", "known_error": "Its classing of a given order agreed with a second analysis for all 137 antiferromagnets in our tests, and r²SCAN overstated the largest splitting by 40% in the one metal that we set against photoemission (Yang et al., arXiv:2405.12575)."}, "notes": ["The remaining notes are on the crystal's structure and ground state.", "r²SCAN puts the magnetic metals Cr, Fe and Co too low in energy beside many of their compounds, so one that has been made can seem unstable, most of all where that element is among its competing phases."], "caution": "The crystal's structure or ground state is in some doubt; see the notes after the results.", "structure": {"cell": {"a": 9.501, "b": 5.261, "c": 7.332, "beta": 103.76}, "sites": [["Sc", "8f", 0.1498, 0.1439, 0.1493], ["Zr", "4e", 0, 0.6319, 0.25], ["Co", "8f", 0.1456, 0.3431, 0.4981]], "relaxed_in": "r²SCAN", "starting_structure": "a calculated one from the Alexandria database"}, "values": {"is_altermagnet": true, "largest_spin_moment_within_a_sphere_μB": 0.56, "wave_type": "d", "mean_splitting_in_the_top_1_eV_of_filled_states_eV": 0.066, "mean_splitting_in_the_bottom_1_eV_of_empty_states_eV": 0.054, "largest_splitting_in_those_filled_states_eV": 0.301, "largest_spin_polarisation_of_a_current_percent": 11, "is_clearly_below_other_sorts_of_order": false, "best_other_order_less_best_altermagnet_meV_per_magnetic_atom": 0.7}, "ground_state": {"method": "r²SCAN", "program": "dft", "energy_above_hull_meV_per_atom": 151, "magnetic_order": "antiferromagnetic", "kind_of_order_is_decided_in_this_method": false}, "notes_on_the_results": {"notes": ["In the calculated order, spins are parallel out to 3.23 Å, and opposed in all of the Co–Co pairs at 4.02 Å and in none at 4.55 Å. The real crystal's pattern can be another.", "It is an altermagnet, of d-wave type. No translation or inversion takes one spin's atoms to the other's, but a twofold rotation does. So the two spins' bands are split, with a sign that changes across two surfaces through Γ. Of the orders that were searched, the best that isn't an altermagnet lies within 4 meV per Co of it, which is too close to rank. An order that alternates from cell to cell is no altermagnet. For each of the 5 distinct ways to double the cell, the one that is most like this order was also run, with no atom moved from this order's own relaxed structure. The lowest of those, which alternates across the (001) planes, lies within 4 meV per Co of it, which is too close to rank. The energy that is given for the best other order counts the lowest of the doubled cells too.", "The splittings leave out spin–orbit coupling, and are between each band and the same band of the other spin at its k-point. A mean splitting is over a mesh of 1,009 k-points that is skewed to keep off the planes where symmetry allows no splitting. The largest splitting found in the top 1 eV of the filled states is 0.30 eV, between −1.00 and −0.70 eV from the Fermi level, at a point near k = (0.63, 0.4, −0.39). Bands are paired in order of energy, which understates a splitting where they cross. By BoltzTraP2, at 300 K and with one relaxation time for both spins, a current is polarised by up to 11%, one way roughly along [1 2 1] and the other way roughly along [1 −2 1]. Here k is in the reciprocal axes of the conventional cell.", "The remaining notes are on the crystal's structure and ground state.", "The magnetic order is undecided, since the lowest states are too close to rank with confidence. DFT often gives a metal weak moments that the real one lacks, so this one's may not be real."]}, "run_times": {"this_property": ["r²SCAN single point with band energies (10 atoms, 480 k-points, bands at 504 k-points, spin-polarised): 65 s on 16 vCPUs (AMD EPYC).", "BoltzTraP2, band interpolation and Boltzmann transport for one spin (10 atoms, 9 bands, 662 irreducible k-points): 4 s on 16 vCPUs (AMD EPYC).", "r²SCAN single point, 8 runs (spin-polarised): from 45 s to 2.6 min (both of those: 20 atoms, 120 k-points) on 16 vCPUs, summing to 10 min.", "Together these used 3.0 vCPU-hours."]}}